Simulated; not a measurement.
{"formula": "Pt2PdGe", "space_group": "Fmmm", "property": "band gap", "method": {"name": "HSE06, without phonons or spin–orbit coupling, but for the values that name the coupling", "program": "dft", "known_error": "In our tests HSE06 closed several narrow gaps, of up to 0.3 eV, and an optical one of 0.75 eV. A zero can also be false where the real crystal has a lower symmetry."}, "values": {"band_gap_eV": 0.0, "band_gap_with_spin_orbit_eV": 0.0}, "structure": {"cell": {"a": 7.703, "b": 7.802, "c": 8.038}, "sites": [["Pt", "8f", 0.25, 0.25, 0.25], ["Pt", "8h", 0, 0.1935, 0], ["Pd", "8g", 0.311, 0, 0], ["Ge", "8i", 0, 0, 0.2463]], "relaxed_in": "r²SCAN", "starting_structure": "a calculated one from the Alexandria database"}, "ground_state": {"method": "r²SCAN", "program": "dft", "energy_above_hull_meV_per_atom": 9, "band_gap_eV": 0.0, "band_gap_with_spin_orbit_eV": 0.0, "magnetic_order": "none"}, "notes_on_the_results": {"notes": ["When HSE06 is made self-consistent with spin–orbit coupling, any gap is still under 0.05 eV."]}, "run_times": {"this_property": ["HSE06 single point with band energies (8 atoms, 5×5×5 k-mesh, bands at 8 k-points): 28 s on 16 vCPUs (AMD EPYC).", "HSE06+SOC single point with band energies (8 atoms, 5×5×5 k-mesh, bands at 3 k-points): 1.9 min on 32 vCPUs (AMD EPYC).", "Together these used 70 vCPU-minutes."]}}